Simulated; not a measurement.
{"formula": "C13H11FO4", "space_group": "P-1", "property": "relaxed structure and formation energy", "method": {"name": "r²SCAN+rVV10", "program": "dft", "known_error": "On molecular and organic crystals with hydrogen in our tests, none with a Hubbard U, it put 14 formation energies 0.1 eV per atom below their measured enthalpies, and made volumes 5% too small, on average. Its competing phases and elements may have used any of our builds. Put on one zero, their energies agreed within 0.13 meV per atom in nine of ten, but about one magnetic run in fifty ended in another state."}, "notes": ["The hull is built from a list of measured and predicted phases of these elements, in the same method. Most of those were relaxed by a learned potential and then loosely by DFT, which in a few left the potential's cell as it was.", "The formation energy leaves out zero-point energy, which matters with so much hydrogen.", "The cohesive energy is relative to free atoms, and not to free molecules.", "An organic compound can lie far above the hull and still keep, since its bonds change only over high barriers.", "The groups are judged by their atoms' distances, and leave out bonds to metals.", "A label such as C1 counts that element's sites, in the structure's order.", "The formation energy is relative to graphite, H₂ molecules, O₂ molecules and F₂ molecules.", "Our list of phases has no other structure of this formula, so none was compared.", "In a crystal of molecules, the gap in r²SCAN+rVV10 was typically 35 to 45% narrower than by G₀W₀ in our tests."], "values": {"formation_energy_eV_per_atom": -0.349, "energy_above_hull_meV_per_atom": 239, "cohesive_energy_eV_per_atom": 5.11, "band_gap_eV": 2.86, "gap_is_direct": false, "least_direct_gap_eV": 2.87, "density_g_per_cm3": 1.53, "volume_Å3_per_atom": 9.34, "magnetic_order": "none", "covalent_groups_of_non_metals_per_formula_unit": {"C13H11FO4": 1}, "dimensions_of_bonding": 0, "is_polar": false, "nearest_neighbours_Å": {"C–H": 1.08, "C–O": 1.21, "C–C": 1.35, "C–F": 1.35}, "neighbours": {"C1 and C12": "3 H at 1.09 Å and 1 C at 1.50 to 1.51 Å", "C2, C5, C6, C7 and C9": "1 H at 1.08 to 1.09 Å and 2 C at 1.35 to 1.44 Å (C–C–C 119 to 131°)", "C3 and C11": "3 C at 1.35 to 1.48 Å", "C4": "1 F at 1.35 Å and 2 C at 1.38 and 1.40 Å", "C8 and C13": "2 O at 1.21 to 1.35 Å and 1 C at 1.47 to 1.48 Å", "C10": "2 O at 1.44 and 1.45 Å and 2 C at 1.50 and 1.51 Å", "H1, H2, H3, H4, H5, H6, H7, H8, H9, H10 and H11": "1 C at 1.08 to 1.09 Å", "O1 and O4": "1 C at 1.21 Å", "O2 and O3": "2 C at 1.34 to 1.45 Å (119° apart)", "F": "1 C at 1.35 Å"}, "lowest_mixture_of_other_formulas": [{"formula": "C", "share_of_atoms": 0.431}, {"formula": "H2O", "space_group": "R-3", "share_of_atoms": 0.31, "formation_energy_eV_per_atom": -1.067, "structure_is_from": "the Materials Project"}, {"formula": "(H3O)F", "space_group": "Pnma", "share_of_atoms": 0.172, "formation_energy_eV_per_atom": -1.363, "structure_is_from": "the Materials Project"}, {"formula": "CH4", "space_group": "I-43m", "share_of_atoms": 0.086, "formation_energy_eV_per_atom": -0.258, "structure_is_from": "the Materials Project"}], "energy_above_that_mixture_meV_per_atom": 239}, "structure": {"cell": {"a": 5.743, "b": 7.492, "c": 13.391, "alpha": 104.03, "beta": 96.28, "gamma": 100.72}, "sites": [["C", "2i", 0.0121, 0.2463, 0.1297], ["C", "2i", 0.0306, 0.2527, 0.4331], ["C", "2i", 0.0725, 0.9369, 0.349], ["C", "2i", 0.1479, 0.0879, 0.7143], ["C", "2i", 0.156, 0.1104, 0.4248], ["C", "2i", 0.1899, 0.7786, 0.6305], ["C", "2i", 0.21, 0.7935, 0.3468], ["C", "2i", 0.211, 0.6658, 0.1561], ["C", "2i", 0.2815, 0.9512, 0.7044], ["C", "2i", 0.2568, 0.3448, 0.1173], ["C", "2i", 0.2546, 0.6632, 0.2661], ["C", "2i", 0.3677, 0.2272, 0.0362], ["C", "2i", 0.4038, 0.535, 0.2931], ["H", "2i", 0.0655, 0.6635, 0.8123], ["H", "2i", 0.029, 0.1199, 0.1539], ["H", "2i", 0.105, 0.7931, 0.9454], ["H", "2i", 0.1055, 0.3859, 0.4908], ["H", "2i", 0.2487, 0.188, 0.9616], ["H", "2i", 0.2929, 0.6698, 0.6233], ["H", "2i", 0.2942, 0.791, 0.4231], ["H", "2i", 0.3235, 0.1339, 0.477], ["H", "2i", 0.3894, 0.1, 0.0588], ["H", "2i", 0.4524, 0.9785, 0.7549], ["H", "2i", 0.4589, 0.6929, 0.9708], ["O", "2i", 0.1731, 0.8006, 0.1272], ["O", "2i", 0.2426, 0.5139, 0.0858], ["O", "2i", 0.4223, 0.391, 0.2142], ["O", "2i", 0.4861, 0.4427, 0.6207], ["F", "2i", 0.2395, 0.255, 0.7851]], "relaxed_in": "r²SCAN+rVV10", "before_relaxation": {"source": "a measured one from the Crystallography Open Database", "space_group": "P-1", "cell": {"a": 5.991, "b": 7.614, "c": 13.712, "alpha": 104.66, "beta": 97, "gamma": 98.5}, "sites": [["C", "2i", 0.0242, 0.2714, 0.1321], ["C", "2i", 0.0417, 0.2483, 0.4308], ["C", "2i", 0.0848, 0.9362, 0.3503], ["C", "2i", 0.1258, 0.0858, 0.71], ["C", "2i", 0.1648, 0.1072, 0.4226], ["C", "2i", 0.1683, 0.7805, 0.6304], ["C", "2i", 0.2194, 0.79, 0.3477], ["C", "2i", 0.2284, 0.6764, 0.1604], ["C", "2i", 0.2546, 0.949, 0.7012], ["C", "2i", 0.2576, 0.3546, 0.1179], ["C", "2i", 0.2713, 0.6695, 0.268], ["C", "2i", 0.3522, 0.2316, 0.0354], ["C", "2i", 0.4099, 0.5331, 0.2908], ["H", "2i", 0.0266, 0.6436, 0.8144], ["H", "2i", 0.0317, 0.1583, 0.1503], ["H", "2i", 0.0815, 0.7538, 0.9304], ["H", "2i", 0.1004, 0.3627, 0.4775], ["H", "2i", 0.2516, 0.2058, 0.9714], ["H", "2i", 0.2522, 0.6859, 0.6238], ["H", "2i", 0.278, 0.779, 0.4115], ["H", "2i", 0.3034, 0.1261, 0.466], ["H", "2i", 0.3649, 0.1179, 0.052], ["H", "2i", 0.3967, 0.9694, 0.7422], ["H", "2i", 0.4993, 0.7077, 0.9699], ["O", "2i", 0.1947, 0.8105, 0.1344], ["O", "2i", 0.25, 0.524, 0.0895], ["O", "2i", 0.4213, 0.3918, 0.2107], ["O", "2i", 0.486, 0.4536, 0.6266], ["F", "2i", 0.2133, 0.2517, 0.7781]]}}, "measured": ["Measured at an unlisted temperature: a = 5.991 Å, b = 7.614 Å, c = 13.712 Å, α = 104.66°, β = 97.00° and γ = 98.50° (Zeng and Jian, Acta Crystallographica E, 2009; COD 2223482). The relaxed volume is 8.2% smaller. In the measured cell, the relaxed fractional coordinates put every atom but H within 0.19 Å of its measured place, and every H within 0.35 Å. A measured place of H is often rough, above all where it was found with X-rays, which hardly see H and put it too near the atom that it is bonded to."], "notes_on_the_results": {"notes": ["DFT reaches this structure both by itself and after a learned potential has taken the relaxation's first steps. No distortion of lower symmetry was looked for, except any that an order of spins or orbitals brings, so the crystal may be unstable against one.", "Its volume ends 8% smaller than in the measured structure from which it began. The calculation leaves out thermal and zero-point expansion.", "The strongest bonds, judged by their lengths, form separate C₁₃H₁₁O₄F groups, and the shortest contact between those is H–O at 2.19 Å. Between atoms other than H it is C–F at 2.80 Å.", "No moments survive from a start with parallel spins.", "The band gap is indirect, from a point near k = (0.29, 0.45, −0.22) to Γ. The least direct gap lies at Γ. Here k is in the reciprocal axes of the conventional cell."]}, "run_times": {"relaxation_and_ground_state": ["The learned potential PET-MAD, first guess at the structure, which DFT may not use (58 atoms): 59 s on 4 vCPUs (AMD EPYC).", "r²SCAN+rVV10 single point, 2 runs (58 atoms, 24 k-points, spin-polarised): 23 to 24 s each on 16 vCPUs (Intel Xeon).", "r²SCAN+rVV10 relaxation, 5 runs (58 atoms): from 6 s (24 k-points, 2 steps) to 48 s (96 k-points, 2 steps) on 16 vCPUs, summing to 2.0 min.", "r²SCAN+rVV10 single point with band energies, 2 runs (58 atoms, 24 k-points): 14 s (bands at 37 k-points) and 67 s (bands at 110 k-points) on 16 vCPUs.", "Together these used 70 vCPU-minutes."]}}